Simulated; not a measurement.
{"formula": "Mg10Si3O14(OH)4", "space_group": "Pnnm", "property": "refractive index and optical absorption", "method": {"name": "r²SCAN by independent particles, moved to HSE06's gap, without excitons, local fields, phonons or spin–orbit coupling", "program": "dft", "known_error": "In our tests on 54 crystals with direct gaps over 1.2 eV, it missed the refractive index measured below the gap by 3% on average, while Abbe numbers were about a quarter too high, and absorption near the edge was often only half the measured."}, "notes": ["The onsets share the error of HSE06's gap. In our tests on 19 crystals other than halides to which it gave over 6 eV, HSE06 missed the measured gap, mostly an edge of absorption, by 0.65 eV on average, and was usually too narrow.", "The remaining notes are on the crystal's structure and ground state.", "The measured crystal that matches it was made under high pressure, and may be only metastable at normal pressure.", "The gap in r²SCAN is typically 20 to 30% too narrow, by our tests."], "structure": {"cell": {"a": 5.098, "b": 13.979, "c": 8.718}, "sites": [["Mg", "4e", 0, 0, 0.3417], ["Mg", "4f", 0, 0.5, 0.3215], ["Mg", "4g", 0.3315, 0.1737, 0], ["Mg", "8h", 0.1577, 0.8235, 0.176], ["H", "8h", 0.0782, 0.1915, 0.3977], ["Si", "2a", 0, 0, 0], ["Si", "4g", 0.0144, 0.3763, 0], ["O", "4g", 0.0075, 0.2586, 0], ["O", "4g", 0.293, 0.5857, 0], ["O", "4g", 0.3043, 0.921, 0], ["O", "8h", 0.0181, 0.2475, 0.3413], ["O", "8h", 0.1447, 0.0733, 0.1452], ["O", "8h", 0.1681, 0.4135, 0.1565]], "relaxed_in": "r²SCAN", "starting_structure": "a measured one from the Crystallography Open Database"}, "values": {"refractive_index_at_long_wavelengths": 1.65, "electronic_permittivity": 2.71, "refractive_index_at_589_nm": 1.66, "refractive_index_at_589_nm_by_polarisation": {"along a": 1.66, "along b": 1.66, "along c": 1.65}, "birefringence_at_long_wavelengths": 0.007, "birefringence_at_589_nm": 0.007, "abbe_number": 80, "onset_of_direct_absorption_at_1_per_μm_eV": 7.24, "onset_above_band_gap_eV": 0.13, "onset_of_direct_absorption_at_10_per_μm_eV": 7.83, "direct_absorption_at_589_nm_per_μm": 0, "efficiency_of_an_ideal_solar_cell_0.5_μm_thick_by_direct_absorption_percent": 0.0}, "ground_state": {"method": "r²SCAN", "program": "dft", "energy_above_hull_meV_per_atom": 19, "magnetic_order": "none"}, "notes_on_the_results": {"notes": ["Every transition is moved up by 1.03 eV, which makes the least direct gap 7.12 eV, as in HSE06. That is also its band gap.", "The transition across r²SCAN's least direct gap, at Γ, is forbidden or nearly so: its Kane energy 2|p|²/m is under 0.01 eV. The first transition at that point whose mean Kane energy is 1 eV or more lies 0.10 eV higher.", "Some polarisation reaches 1 per μm at 7.21 eV, and at 7.34 eV all of them do, a spread of 0.14 eV. By axis, it is first reached at 7.21 eV along a, 7.27 eV along b and 7.34 eV along c.", "Up to 14 eV, the mean ε₂, smoothed by 0.1 eV, has a peak of 3.0 at 11.6 eV."]}, "run_times": {"this_property": ["HSE06 single point with band energies (70 atoms, 18 k-points, bands at 7 k-points): 27 s on 32 vCPUs (AMD EPYC).", "r²SCAN single point with independent-particle optics (70 atoms, 24 k-points, 391 bands, k·p interpolation between the k-points): 1.8 min on 16 vCPUs (Intel Xeon).", "r²SCAN single point with independent-particle optics (70 atoms, 24 k-points, 1 k-point for the optics, 117 empty bands): 31 s on 16 vCPUs (AMD EPYC).", "Together these used 52 vCPU-minutes."]}}